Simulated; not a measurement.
{"formula": "La4Rh2Cu", "space_group": "Cm", "property": "Bader charges", "method": {"name": "r²SCAN, with Bader's analysis of the density", "program": "our DFT code", "known_error": "In our tests on over 100 crystals, our DFT code's and VASP's mean charges of an element differed by 0.01 e in the median, and by about 0.3 e at most, in perchlorates, where our DFT code's match a calculation with all the electrons."}, "notes": ["Sites are numbered by element in the order of the structure's list, and are given only where an element's atoms differ by 0.05 e or more.", "A Bader charge is not an oxidation state: in a salt it's usually smaller, and in an alloy it also counts how the atoms share the space.", "Our own script averages the atoms' charges, and gives any maximum of the density on a bond between two like atoms of a non-metal or metalloid to those atoms.", "Electrons between the atoms, as in an electride, count as an atom's unless the density has a maximum there."], "values": {"mean_charges_e": {"La": 1.14, "Rh": -1.67, "Cu": -1.21}, "charges_of_unlike_sites_e": {"La1": 1.1, "La2": 1.07, "La3": 1.14, "La4": 1.12, "La5": 1.23, "La6": 1.11, "Rh1": -1.49, "Rh2": -1.83, "Rh3": -1.69, "Cu1": -1.4, "Cu2": -1.02}, "mean_basin_volumes_Å3": {"La": 26.9, "Rh": 29.0, "Cu": 27.1}}, "structure": {"cell": {"a": 11.806, "b": 8.996, "c": 7.736, "beta": 110.27}, "sites": [["La", "2a", 0, 0, 0], ["La", "2a", 0.0041, 0, 0.5167], ["La", "2a", 0.4946, 0, 0.9937], ["La", "2a", 0.5077, 0, 0.5209], ["La", "4b", 0.232, 0.238, 0.8774], ["La", "4b", 0.246, 0.2353, 0.3836], ["Rh", "2a", 0.271, 0, 0.6419], ["Rh", "2a", 0.2802, 0, 0.1572], ["Rh", "4b", 0.4631, 0.2535, 0.7365], ["Cu", "2a", 0.7818, 0, 0.1573], ["Cu", "2a", 0.7902, 0, 0.648]], "relaxed_in": "r²SCAN", "starting_structure": "a calculated one from the Alexandria database"}, "ground_state": {"method": "r²SCAN", "program": "our DFT code", "energy_above_hull_meV_per_atom": 47, "magnetic_order": "none"}, "run_times": {"this_property": ["Our DFT code, r²SCAN single point with Bader charges (14 atoms, 245 k-points): 53 s on 16 vCPUs (AMD EPYC)."]}}